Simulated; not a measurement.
{"formula": "TiTeS", "space_group": "P3m1", "property": "Bader charges", "method": {"name": "r²SCAN+rVV10, with Bader's analysis of the density", "program": "our DFT code", "known_error": "In our tests on over 100 crystals, our DFT code's and VASP's mean charges of an element differed by 0.01 e in the median, and by about 0.3 e at most, in perchlorates, where our DFT code's match a calculation with all the electrons."}, "notes": ["A Bader charge is not an oxidation state: in a salt it's usually smaller, and in an alloy it also counts how the atoms share the space.", "Our own script averages the atoms' charges, and gives any maximum of the density on a bond between two like atoms of a non-metal or metalloid to those atoms.", "Electrons between the atoms, as in an electride, count as an atom's unless the density has a maximum there.", "The values leave out spin–orbit coupling."], "structure": {"cell": {"a": 3.586, "c": 6.31}, "sites": [["Ti", "1a", 0, 0, 0], ["Te", "1b", "1/3", "2/3", 0.2959], ["S", "1c", "2/3", "1/3", 0.8064]], "relaxed_in": "r²SCAN+rVV10", "starting_structure": "a calculated one from the Materials Project"}, "values": {"mean_charges_e": {"Ti": 1.65, "Te": -0.6, "S": -1.04}, "mean_basin_volumes_Å3": {"Ti": 9.8, "Te": 33.6, "S": 26.8}}, "ground_state": {"method": "r²SCAN+rVV10", "program": "our DFT code", "energy_above_hull_meV_per_atom": 15, "magnetic_order": "none"}, "run_times": {"this_property": ["Our DFT code, r²SCAN+rVV10 single point with Bader charges (3 atoms, 3,600 k-points): 15 s on 4 vCPUs (AMD EPYC)."]}}